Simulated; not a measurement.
{"formula": "La2Ag3In4Ga", "space_group": "P-4m2", "property": "relaxed structure and formation energy", "method": {"name": "r²SCAN", "program": "dft", "known_error": "On alloys and other crystals with few anions or none in our tests, it missed measured formation enthalpies by 0.05 eV per atom and volumes by 1.5% on average. Its competing phases and elements may have used any of our builds. Put on one zero, their energies agreed within 0.13 meV per atom in nine of ten, but about one magnetic run in fifty ended in another state."}, "notes": ["A learned potential took the relaxation's first steps, and DFT finished it. No distortion of lower symmetry was looked for, except any that an order of spins or orbitals brings, so the crystal may be unstable against one.", "The hull is built from a list of measured and predicted phases of these elements, in the same method. Most of those were relaxed by a learned potential and then loosely by DFT, which in a few left the potential's cell as it was.", "In our tests the cohesive energies of 22 transition metals missed by 0.4 eV per atom on average, and a compound carries its elements' errors in proportion.", "The states at the Fermi level are averaged over about 0.1 eV.", "A label such as Ag1 counts that element's sites, in the structure's order.", "The formation energy is relative to double hcp La, fcc Ag, tetragonal In and α-Ga.", "Our list of phases has no other structure of this formula, so none was compared."], "structure": {"cell": {"a": 4.587, "c": 11.536}, "sites": [["La", "2g", 0, 0.5, 0.2423], ["Ag", "1a", 0, 0, 0], ["Ag", "2g", 0, 0.5, 0.6378], ["In", "1c", 0.5, 0.5, 0.5], ["In", "1d", 0, 0, 0.5], ["In", "2g", 0, 0.5, 0.8678], ["Ga", "1b", 0.5, 0.5, 0]], "relaxed_in": "r²SCAN", "before_relaxation": {"source": "a calculated one from the Alexandria database", "space_group": "P-4m2", "cell": {"a": 4.614, "c": 11.647}, "sites": [["La", "2g", 0, 0.5, 0.2433], ["Ag", "1a", 0, 0, 0], ["Ag", "2g", 0, 0.5, 0.6381], ["In", "1c", 0.5, 0.5, 0.5], ["In", "1d", 0, 0, 0.5], ["In", "2g", 0, 0.5, 0.8669], ["Ga", "1b", 0.5, 0.5, 0]]}}, "values": {"formation_energy_eV_per_atom": -0.44, "energy_above_hull_meV_per_atom": 27, "cohesive_energy_eV_per_atom": 3.33, "band_gap_eV": 0.0, "states_at_fermi_level_per_eV_per_atom": 0.41, "unenhanced_sommerfeld_coefficient_mJ_per_K2_per_mol_of_atoms": 0.97, "density_g_per_cm3": 7.73, "volume_Å3_per_atom": 24.27, "magnetic_order": "none", "dimensions_of_bonding": 3, "is_polar": false, "nearest_neighbours_Å": {"Ag–In": 2.65, "In–Ga": 2.75, "La–In": 3.48}, "neighbours": {"La": "8 In (4 at 3.48 and 4 at 3.75 Å), 6 Ag (4 at 3.53 and 2 at 3.62 Å) and 2 Ga at 3.62 Å", "Ag1": "4 In at 2.75 Å, 4 Ga at 3.24 Å and 4 La at 3.62 Å [distorted cuboctahedron]", "Ag2": "5 In (1 at 2.65 and 4 at 2.79 Å) and 4 La at 3.53 Å", "In1 and In2": "4 Ag at 2.79 Å, 4 In at 3.24 Å and 4 La at 3.75 Å [distorted cuboctahedron]", "In3": "3 Ag (1 at 2.65 and 2 at 2.75 Å), 2 Ga at 2.75 Å and 4 La at 3.48 Å", "Ga": "4 In at 2.75 Å, 4 Ag at 3.24 Å and 4 La at 3.62 Å [distorted cuboctahedron]"}, "lowest_mixture_of_other_formulas": [{"formula": "La3Ag4In7", "space_group": "C2/m", "share_of_atoms": 0.35, "formation_energy_eV_per_atom": -0.469, "structure_is_from": "Alexandria"}, {"formula": "La4AgIn12", "space_group": "Im-3m", "share_of_atoms": 0.319, "formation_energy_eV_per_atom": -0.562, "structure_is_from": "Alexandria"}, {"formula": "Ag", "share_of_atoms": 0.181}, {"formula": "LaGa2", "space_group": "P6/mmm", "share_of_atoms": 0.15, "formation_energy_eV_per_atom": -0.819, "structure_is_from": "the Materials Project"}], "energy_above_that_mixture_meV_per_atom": 27}, "notes_on_the_results": {"notes": ["No lower state came from starting with parallel or opposed spins."]}, "run_times": {"relaxation_and_ground_state": ["The learned potential PET-MAD, first guess at the structure, which DFT may not use (10 atoms): 11 s on 4 vCPUs (Intel Xeon).", "r²SCAN single point, 9 runs: from 10 s (10 atoms, 128 k-points, light settings) to 58 s (20 atoms, 64 k-points, spin-polarised, light settings) on 4 vCPUs (AMD EPYC), summing to 4.3 min.", "r²SCAN single point, 2 runs (20 atoms, 64 k-points, spin-polarised, light settings): 21 to 28 s each on 16 vCPUs (AMD EPYC).", "r²SCAN relaxation, 2 runs (10 atoms): 12 s (196 k-points, 6 steps) and 14 s (384 k-points, 4 steps) on 16 vCPUs (AMD EPYC).", "r²SCAN single point with band energies (10 atoms, 196 k-points, bands at 101 k-points): 14 s on 16 vCPUs (AMD EPYC).", "Together these used 42 vCPU-minutes."]}}